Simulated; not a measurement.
{"formula": "Na6VI8", "space_group": "Fm-3m", "property": "effective masses", "method": {"name": "r²SCAN+U+rVV10 without spin–orbit coupling or phonons, as the bare bands' conductivity masses, averaged over each edge's carriers at 300 K", "program": "The DFT code and BoltzTraP2 26.3.1"}, "notes": ["The distance to the next band is the least at one k-point, among the states within 0.1 eV of the edge.", "The masses are averaged over magnetic domains.", "Spin–orbit coupling on its heavy atoms can change the masses markedly.", "The moments are held in their order, which a real crystal may have lost at 300 K. Another order, even of nearly the same energy, can halve or double a heavy mass.", "These masses can depend strongly on the U, and with the same U two codes differed by a quarter in one of our tests. Real carriers in such a crystal may hop as small polarons, which are left out.", "The remaining notes are on the crystal's structure and ground state.", "In our tests on five chlorides and bromides, the gap in r²SCAN with a U was up to 1.5 eV too narrow.", "r²SCAN+U+rVV10 can choose the wrong magnetic order, or give one to a crystal that really has none."], "caution": "Some of these results are doubtful; see the notes after them.", "structure": {"cell": {"a": 12.659}, "sites": [["Na", "24d", 0, 0.25, 0.25], ["V", "4a", 0, 0, 0], ["I", "8c", 0.25, 0.25, 0.25], ["I", "24e", 0.2308, 0, 0]], "relaxed_in": "r²SCAN+U+rVV10 (U = 1 eV on V)", "starting_structure": "a calculated one, made by putting other elements into a structure from the Materials Project or the Crystallography Open Database and relaxing it with the learned potential PET-OMat"}, "values": {"electron_mass_mₑ": 2.5, "electron_density_of_states_mass_mₑ": 2.5, "effective_density_of_conduction_states_at_300_K_per_cm3": 1e+20, "distance_to_the_next_conduction_band_of_its_spin_eV": 0.06, "hole_mass_mₑ": 20, "hole_density_of_states_mass_mₑ": 13, "effective_density_of_valence_states_at_300_K_per_cm3": 1.2e+21, "distance_to_the_next_valence_band_of_its_spin_eV": 0.0}, "ground_state": {"method": "r²SCAN+U+rVV10", "program": "dft", "energy_above_hull_meV_per_atom": 15, "magnetic_order": "antiferromagnetic", "kind_of_order_is_decided_in_this_method": false}, "notes_on_the_results": {"notes": ["The magnetic cell is twice as large as the crystal's primitive cell. That folds the bands, so the next band can be the same one, brought from another wavevector.", "The interpolation failed our checks on a uniform k-mesh of 64 points, so these masses are from one of 150, with any finer points near the band edges.", "The remaining notes are on the crystal's structure and ground state.", "The magnetic order is undecided, since the lowest states are too close to rank with confidence. The spins lie 9.0 Å or more apart and hardly couple, so they would be paramagnetic at all but the lowest temperatures.", "The gap depends on the order: in r²SCAN+U+rVV10 and on the same k-points, another state, with a net moment of 3.0 μB per formula unit, has a gap that is 0.08 eV narrower."], "on_the_method": {"known_error": "We have no test on magnets or on bands as narrow as its holes', whose masses depend strongly on the functional and the U, and whose real carriers often hop as small polarons."}}, "run_times": {"this_property": ["r²SCAN+U+rVV10 single point with band energies, 12 runs (30 atoms, 54 k-points, spin-polarised): from 34 s (bands at 1 k-point) to 11 min (bands at 320 k-points) on 16 vCPUs (Intel Xeon), summing to 59 min.", "BoltzTraP2, band interpolation and Boltzmann transport, 2 runs (30 atoms, 10 bands): 6 s (134 irreducible k-points) and 7 s (370 irreducible k-points) on 4 vCPUs (AMD EPYC).", "Together these used 16 vCPU-hours."]}}